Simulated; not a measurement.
{"formula": "BaYNiS3", "space_group": "Cmcm", "property": "magnetic moments under pressure", "method": {"name": "r²SCAN, from cells of slightly less and more volume with the shape and atoms relaxed, at 0 K", "program": "dft", "known_error": "In our tests of r²SCAN on three strongly magnetic metals, the net moment's fall with pressure was within 12% of the measured one in two of them, but three times too small in YFe₂, and in 29 crystals whose d ln m/d ln V was 1 or more, another meta-GGA found no magnetic order in half, and typically differed by a factor of two in the rest."}, "notes": ["The remaining notes are on the crystal's structure and ground state.", "Without a U, r²SCAN can turn an insulating sulfide or selenide with moments into a metal, as r²SCAN did GaV₄S₈ in our tests, though most such metals had no gap in HSE06 either.", "r²SCAN can give a metal moments that are too large, or that the real one lacks, and can choose the wrong order."], "caution": "The crystal's structure or ground state is in some doubt; see the notes after the results.", "structure": {"cell": {"a": 3.99, "b": 13.489, "c": 10.219}, "sites": [["Ba", "4c", 0, 0.2569, 0.25], ["Y", "4a", 0, 0, 0], ["Ni", "4c", 0, 0.5287, 0.25], ["S", "4c", 0, 0.9365, 0.25], ["S", "8f", 0, 0.3694, 0.5679]], "relaxed_in": "r²SCAN", "starting_structure": "a calculated one from the Alexandria database"}, "values": {"log_moment_slope_with_log_volume": 0.2, "hydrostatic_bulk_modulus_GPa": 57.4}, "ground_state": {"method": "r²SCAN", "program": "dft", "energy_above_hull_meV_per_atom": 36, "magnetic_order": "antiferromagnetic", "kind_of_order_is_decided_in_this_method": false}, "notes_on_the_results": {"notes": ["With 2% less and more volume (steps of 0.02 in ln V), and the shape and atoms relaxed, in the same magnetic order, the pressure changes by +1.20 and −1.10 GPa, which is a bulk modulus of 57.4 GPa. Each 1% of volume changes a by 0.28%, b by 0.44% and c by 0.28%.", "The integral of the spin density's size, which is 0.20 μB per atom, changes by −0.43% when squeezed and by +0.37% when stretched, so d ln m/d ln V is 0.20.", "The remaining notes are on the crystal's structure and ground state.", "The magnetic order is undecided, since the lowest states are too close to rank with confidence.", "In its magnetic order, a distortion strains the crystal by up to 0.7% and shifts atoms by up to 0.05 Å, which is averaged out in the structure that is given."]}, "run_times": {"this_property": ["r²SCAN relaxation in a fixed cell, 9 runs (24 atoms, 160 k-points, spin-polarised): from 2.1 min (3 steps) to 6.0 min (5 steps) on 16 vCPUs, summing to 35 min."]}}